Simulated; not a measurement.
{"formula": "TiCo6Al", "space_group": "P4/mmm", "property": "optical response and colour of a metal", "method": {"name": "r²SCAN", "program": "dft", "known_error": "In our tests on 21 metals, its reflectance near 633 nm missed the measured one by 4 percentage points in the median, but by 19 to 28 in copper, TiN and AuAl₂, and in an earlier test by 38 in VN."}, "notes": ["The spectrum is that of independent particles, without local fields or spin–orbit coupling. The free electrons' damping isn't calculated, but taken as 0.1 eV. The transitions between bands are smeared by 0.1 eV, and their lifetimes, which would smooth peaks and dips, are left out.", "A reflectance is a flat surface's at normal incidence, and the colour is that of its mirror reflection in daylight. They and ε are means over polarisations. The film is free-standing and has that mean ε, and the sunlight is AM1.5G. The sphere is far smaller than the wavelength, and a value for a range is a mean over photon energy.", "These are the figures of the magnetic order that is given, and can change much with that order. The plasma energy and colour can be far off if the moments are false.", "The lowest plasmon is taken as the first energy at which ε₁ rises through zero with an ε₂ under 2, or under 5 if that zero is sharp. The strongest peak of energy loss can lie far higher. Over 8 eV ε₁ often grazes zero, so the plasmon can be many eV wide, and another zero could have counted. Its energy hasn't been tested against measurement.", "The remaining notes are on the crystal's structure and ground state.", "r²SCAN puts the magnetic metals Cr, Fe and Co too low in energy beside many of their compounds, so one that has been made can seem unstable, most of all where that element is among its competing phases.", "r²SCAN can give a metal moments that are too large, or that the real one lacks, and can choose the wrong order."], "structure": {"cell": {"a": 3.603, "c": 7.093}, "sites": [["Ti", "1a", 0, 0, 0], ["Co", "1c", 0.5, 0.5, 0], ["Co", "1d", 0.5, 0.5, 0.5], ["Co", "4i", 0, 0.5, 0.2537], ["Al", "1b", 0, 0, 0.5]], "relaxed_in": "r²SCAN", "starting_structure": "a guess, made by putting other elements into another crystal's structure, and relaxing or resizing it with learned potentials"}, "values": {"unscreened_plasma_energy_of_free_electrons_eV": 3.72, "least_unscreened_plasma_energy_over_polarisations_eV": 3.16, "polarisation_of_plasmon_and_onset": "across c", "lowest_plasmon_eV": 14.26, "interband_onset_eV": null, "reflectance_percent": {"450 nm": 56, "550 nm": 61, "633 nm": 65, "650 nm": 65}, "permittivity_at_633_nm": {"ε1": -7.1, "ε2": 31}, "interband_ε2": {"0.5 eV": 50, "0.75 eV": 53, "1 eV": 55, "1.25 eV": 43, "1.5 eV": 38, "2 eV": 29, "3 eV": 17, "5 eV": 8.0}, "plasmonic_quality_−ε1/ε2_at_633_nm": 0.23, "colour_CIELAB": {"L*": 83, "a*": 1, "b*": 5, "C*": 5}, "sunlight_absorbed_by_an_opaque_piece_percent": 37, "daylight_through_a_10_nm_film_percent": 17, "width_of_hyperbolic_range_eV": 0.0, "absorption_of_a_small_sphere_in_water_um2_per_um3": {"400 to 700 nm": 12, "700 to 1350 nm": 3.4}, "mean_interband_ε2_from_800_to_2500_nm": 49}, "ground_state": {"method": "r²SCAN", "program": "dft", "energy_above_hull_meV_per_atom": 142, "magnetic_order": "ferrimagnetic"}, "notes_on_the_results": {"notes": ["The free electrons' plasma energy is 3.72 eV (4.0 across c and 3.2 along c). The plasmon is given for light polarised across c, where the crystal conducts best. That polarisation's ε₁ first rises through zero at 0.47 eV, but with an ε₂ of 55 that is too damped to count as a plasmon. The lowest zero that is sharp, or has little loss, is the plasmon at 14.26 eV.", "Up to 8 eV, the mean ε₂ of the transitions between bands has local peaks of 54 at 0.7 eV and 5.7 at 7.0 eV. For light polarised across c, the ε₂ of the transitions between bands is already over 1 at 0.3 eV, the lowest energy that is looked at, so no onset is given. A clear window, in which it stays under 1 just above the plasmon, is looked for only where the plasmon lies under 5 eV.", "The absorption of a small sphere of it in water has no strong, clear peak between 0.5 and 5 eV, but rises to 67 μm² per μm³ by 5 eV. The sphere's plasmon needs ε₁ near −3.5 and a small ε₂.", "From 1.10 eV to 1.50 eV, ε₁ is negative for one polarisation and positive for another, and that is the widest of several such stretches. But to count as hyperbolic it has to be larger in size than ε₂ in both, and no such range is 0.05 eV wide. Within that stretch it comes nearest at 1.24 eV, where ε is 5.6 + 43i across c and −4.9 + 46i along c."]}, "run_times": {"this_property": ["r²SCAN single point with independent-particle optics (8 atoms, 968 k-points, 484-point k-mesh for the optics, 130 bands, k·p interpolation between the k-points, spin-polarised): 2.9 min on 4 vCPUs (Intel Xeon)."]}}